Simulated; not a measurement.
{"film": "amorphous Ta₂O₅", "guest": "Rb", "charge": "+1", "method": "Plane-wave PAW DFT in our DFT code, at Γ, in fixed periodic cells with one added atom of the guest. Many starts were proposed by a learned potential, and r²SCAN found every structure here, with a cutoff of 330 eV, coarse grids and a held total spin. Energies are single points at those structures, with a free spin and the program's search for lower electronic states, in r²SCAN, r²SCAN+rVV10 and PBEsol at 570 eV, and in HSE06 and DD-PBE0 at 510 eV. (The cutoffs are smooth, and the program's warnings quote their upper ends, 10% higher.) Another method may prefer another site, spin or path than r²SCAN's. DD-PBE0 is PBE0 with 1/ε∞ of exact exchange, here 0.23. A full shell with a wide gap was tested for a magnetic state only in r²SCAN. There is no spin–orbit coupling, and no thermal or zero-point term. A cell's highest filled and lowest empty Kohn–Sham levels are given where they lie at the guest, shifted for its images, which can put them outside the gap.", "cells": "The film is modelled by 6 periodic cells, with no surface, which were chosen from 8 for a low energy and a wide gap. First the learned potential PET-MAD-S 1.6 quenched them from the melt at a median rate of about 70 K/ps, with springs to keep hot anions from pairing. r²SCAN, in an earlier build of our DFT code, then aged each by keeping whichever of over 100 local disturbances lowered it, and r²SCAN+rVV10 relaxed it to zero stress. This record uses 3 of them.", "check_against_measurements": "This film and charge haven't been checked. In the method's main check, which it missed, singly charged ions' barriers in SiO₂ and As₂Se₃ were about a quarter too low. Six looser comparisons were from 56% too low to 31% too high, and four disputed or doubtful measurements were missed by factors of 2 to 9.", "known_errors": "Cells' barriers scatter by a median 21% of their mean. A missed chain leaves a barrier too high, and a missed site too low. Searched twice as hard from another seed, 11 barriers under 2.8 eV moved by a mean of 7% (37% at worst). Higher ones are usually too high: 11 moved by a mean of 12% (39% at worst), mostly downwards. The RPA, at r²SCAN's structures, differed from 113 full shells' barriers by a mean of 4%, and VASP's r²SCAN from 14 barriers by 1%. In cells four times as large, 9 barriers at charge +1 moved by a mean of 1.4%, and 3 other saddles weren't found again. Real films have rarer and deeper traps, and other defects, than a few small cells do.", "film_alone": {"atoms_in_a_cell": {"O": 75, "Ta": 30}, "density_g_per_cm3": 7.82, "r²SCAN_permittivity_at_Γ_as_a_median_of_three_cells": {"static": 22.33, "optical": 4.35}, "gap_at_Γ_eV": {"r²SCAN": 3.74, "r²SCAN+rVV10": 3.73, "PBEsol": 3.27, "HSE06": 4.81, "DD-PBE0": 5.39}}, "definitions": "A cell's barrier is the highest top on the lowest chain of hops found that takes the guest from its lowest site to a site at least 10 Å away, and counts from the lowest site. The search, in r²SCAN, pulled the guest from the low sites in many directions, ran elastic bands between some of them, converged the saddles that mattered, and relaxed to both sides of each. The other methods were run only at the first site and r²SCAN's one or two highest tops, so they can miss their own highest. It's that atom's own barrier, with no field and no other defect. The charge is the whole cell's, and the barrier has no correction for its images. The film's strain energy is that of its atoms as they stand, with the guest taken away, over the untouched film. Its lasting change compares the last site with the first, each emptied and relaxed. Two of the film's atoms count as bonded up to 0.33 Å over their covalent radii's sum, unless both are Si, Ge, B or P and they share two or more N, O or C neighbours. A bond is listed as broken or made only if their distance also changes by over 0.5 Å, and a metal's contacts with metals, Si or Ge aren't listed.", "this_charge's_mean_energy_over_the_stablest_at_mid-gap_eV": {"r²SCAN": 0.0, "HSE06": 0.0}, "mean_barrier_eV": {"r²SCAN": 3.12, "r²SCAN+rVV10": 3.1, "PBEsol": 2.82, "HSE06": 3.17, "DD-PBE0": 3.15}, "methods_spread_percent_of_r²SCAN's": 11, "methods_agree_on_the_cells'_order": true, "rates": {"about": "log₁₀ of the rate a second of such a move, from each method's mean barrier, with an assumed prefactor of 10¹³ a second, no field, and the film and the charge unchanged. An error of 0.2 eV is 1.5 powers of ten at 400 °C.", "100 °C": {"r²SCAN": -29.1, "r²SCAN+rVV10": -28.9, "PBEsol": -25.1, "HSE06": -29.8, "DD-PBE0": -29.5, "r²SCAN's_slowest_and_fastest_cells": [-37.8, -19.3]}, "400 °C": {"r²SCAN": -10.4, "r²SCAN+rVV10": -10.2, "PBEsol": -8.1, "HSE06": -10.7, "DD-PBE0": -10.6, "r²SCAN's_slowest_and_fastest_cells": [-15.2, -4.9]}}, "by_cell": {"cell 1": {"search": "6 paths that a learned potential proposed, 176 pulls and 7 bands met 34 sites and 21 converged saddles, in 6,353 force calls, until nothing was left to try.", "barrier_eV": {"r²SCAN": 3.22, "r²SCAN+rVV10": 3.22, "PBEsol": 2.95, "HSE06": 3.25, "DD-PBE0": 3.25}, "r²SCAN": {"lowest_site": {"film's_bonds_changed": "none", "neighbours_Å": "O 2.67, O 2.76, O 2.79, O 2.81, O 3.04, O 3.04, O 3.09, O 3.18, O 3.25, O 3.34, O 3.41, O 3.41", "guest's_Bader_charge_e": 0.88, "cell's_moment_μB": 0, "film's_strain_energy_eV": 0.34, "atoms_within_3.6_Å_of_the_guest_xyz": "O 0.90 2.51 0.10; O -1.44 -2.02 -1.21; O 2.65 -0.83 -0.26; O 0.09 1.13 2.57; O -2.39 0.44 -1.83; O 1.24 -1.74 -2.16; O 1.43 -1.39 2.37; O -1.65 2.51 1.05; O -0.81 2.51 -1.91; O -0.55 -2.76 1.81; O 2.58 1.00 1.99; O 2.08 0.93 -2.54; Ta -3.19 -1.01 -1.00; O -2.89 -1.96 0.68; O -2.71 0.49 2.26; Ta 3.14 -0.96 1.46"}, "highest_top": {"distance_from_the_lowest_site_Å": 3.1, "film's_bonds_changed_since_then": {"broken": {"Ta–O": 2}, "made": {"Ta–O": 1}}, "neighbours_Å": "O 2.50, O 2.53, O 2.68, O 2.85, O 2.88, O 2.93, O 3.15, O 3.17", "guest's_Bader_charge_e": 0.84, "cell's_moment_μB": 0, "film's_strain_energy_eV": 1.85, "atoms_within_3.6_Å_of_the_guest_xyz": "O -0.97 0.56 2.23; O 1.04 -1.19 -1.98; O -2.61 0.60 -0.13; O 2.24 0.25 1.76; O -0.57 1.58 -2.34; O -1.65 -0.85 -2.27; Ta 0.72 0.87 2.82; Ta 0.07 -0.04 -3.05; O 0.86 -2.79 1.20; O -1.31 2.87 0.30; O 0.74 2.55 1.97; O 2.81 -1.78 -0.16; Ta 1.28 -2.94 -0.92; Ta -2.75 1.56 1.54; O -0.54 -3.45 -0.64"}, "hops": [{"top_eV": 3.22, "neighbours_at_the_top_Å": "O 2.50, O 2.53, O 2.68, O 2.85, O 2.88, O 2.93, O 3.15, O 3.17", "next_site_eV": 0.88, "neighbours_there_Å": "O 2.58, O 2.59, O 2.64, O 2.74, O 2.92, O 2.92, O 3.04, O 3.19, O 3.40, O 3.42", "guest_moves_Å": 5.4, "film's_largest_move_Å": 0.2}, {"top_eV": 2.69, "neighbours_at_the_top_Å": "O 2.48, O 2.57, O 2.59, O 2.73, O 2.84, O 3.16, O 3.21, O 3.23, O 3.35", "next_site_eV": 1.23, "neighbours_there_Å": "O 2.54, O 2.55, O 2.76, O 2.78, O 2.79, O 2.91, O 2.93, O 3.04, O 3.12, O 3.17, O 3.20, O 3.26, O 3.35", "guest_moves_Å": 5.7, "film's_largest_move_Å": 0.4, "lesser_sites_passed": 1}], "film's_bonds_changed_at_the_end": "none", "lasting_change_in_the_film_eV": 0.0}}, "cell 2": {"search": "5 paths that a learned potential proposed, 275 pulls and 11 bands met 39 sites and 17 converged saddles, in 8,091 force calls, of which the last 4,688 gained little or nothing.", "barrier_eV": {"r²SCAN": 3.76, "r²SCAN+rVV10": 3.74, "PBEsol": 3.39, "HSE06": 3.82, "DD-PBE0": 3.79}, "r²SCAN": {"lowest_site": {"film's_bonds_changed": "none", "neighbours_Å": "O 2.58, O 2.62, O 2.72, O 2.73, O 2.74, O 2.87, O 2.99, O 3.11, O 3.21", "guest's_Bader_charge_e": 0.87, "cell's_moment_μB": 0, "film's_strain_energy_eV": 0.36, "atoms_within_3.6_Å_of_the_guest_xyz": "O -0.09 -2.39 0.97; O -2.20 1.18 -0.77; O 0.03 2.66 -0.58; O 2.43 1.20 0.37; O 0.96 -1.00 -2.36; O -2.37 -0.88 1.37; O 0.86 0.50 2.82; O 2.87 -1.03 -0.62; O -1.65 1.76 2.12; Ta 1.80 2.98 0.02; Ta -2.12 -2.73 0.92"}, "highest_top": {"distance_from_the_lowest_site_Å": 8.6, "film's_bonds_changed_since_then": "none", "neighbours_Å": "O 2.47, O 2.48, O 2.48, O 2.48, O 2.67, O 2.88, O 3.12, O 3.30", "guest's_Bader_charge_e": 0.79, "cell's_moment_μB": 0, "film's_strain_energy_eV": 1.76, "atoms_within_3.6_Å_of_the_guest_xyz": "O 1.86 1.37 -0.87; O 1.38 -1.64 -1.24; O -1.77 0.82 1.53; O -0.67 -1.88 1.48; O -0.66 2.26 -1.25; O -1.52 -0.04 -2.45; Ta -2.23 -0.91 1.98; O 1.64 2.00 1.75; Ta 2.23 -0.29 -2.19; Ta 1.18 2.92 -0.15; Ta 0.58 -3.15 0.24; O -3.05 1.02 -0.63; O -2.92 -1.54 0.07; Ta -2.16 2.48 0.35; O -0.70 -3.03 -1.17; O 2.23 -2.42 1.01; O -0.46 3.32 0.85; Ta -3.09 -0.61 -1.63; O 0.91 0.46 -3.40"}, "hops": [{"top_eV": 3.06, "neighbours_at_the_top_Å": "O 2.46, O 2.46, O 2.55, O 2.56, O 2.73, O 3.12, O 3.24, O 3.24", "next_site_eV": 0.47, "neighbours_there_Å": "O 2.56, O 2.57, O 2.64, O 2.67, O 2.87, O 2.96, O 3.07, O 3.09, O 3.27, O 3.34", "guest_moves_Å": 6.1, "film's_largest_move_Å": 0.3, "lesser_sites_passed": 2}, {"top_eV": 3.76, "neighbours_at_the_top_Å": "O 2.47, O 2.48, O 2.48, O 2.48, O 2.67, O 2.88, O 3.12, O 3.30", "next_site_eV": 3.44, "neighbours_there_Å": "O 2.49, O 2.58, O 2.58, O 2.61, O 2.67, O 2.68, O 2.74, O 2.81, O 2.88", "guest_moves_Å": 3.5, "film's_largest_move_Å": 1.1, "lesser_sites_passed": 1}, {"top_eV": 3.75, "neighbours_at_the_top_Å": "O 2.48, O 2.48, O 2.58, O 2.63, O 2.91, O 2.92, Ta 3.03, O 3.08, O 3.15, O 3.28, O 3.46", "next_site_eV": 3.07, "neighbours_there_Å": "O 2.52, O 2.52, O 2.59, O 2.59, O 2.60, O 2.63, O 2.90, O 3.07, O 3.17, O 3.31", "guest_moves_Å": 2.2, "film's_largest_move_Å": 0.8}], "film's_bonds_changed_at_the_end": {"broken": {"Ta–O": 1}, "made": {"Ta–O": 2}}, "lasting_change_in_the_film_eV": 0.0}}, "cell 3": {"search": "252 pulls and 20 bands met 37 sites and 17 converged saddles, in 7,494 force calls, until nothing was left to try.", "barrier_eV": {"r²SCAN": 2.39, "r²SCAN+rVV10": 2.35, "PBEsol": 2.11, "HSE06": 2.43, "DD-PBE0": 2.41}, "r²SCAN": {"lowest_site": {"film's_bonds_changed": "none", "neighbours_Å": "O 2.62, O 2.79, O 2.88, O 2.88, O 3.00, O 3.03, O 3.10, O 3.25, O 3.33, O 3.35, O 3.41", "guest's_Bader_charge_e": 0.86, "cell's_moment_μB": 0, "film's_strain_energy_eV": 0.4, "atoms_within_3.6_Å_of_the_guest_xyz": "O 0.24 0.90 2.45; O -0.83 -1.85 -1.91; O 2.07 -1.78 -0.91; O -1.56 1.67 -1.76; O -1.83 2.21 0.86; O -0.91 -2.84 0.51; O 1.11 1.94 -2.15; O 2.59 -0.37 1.93; O 0.49 -2.17 2.48; O 3.24 0.52 -0.68; O -3.21 -1.10 -0.31; Ta -0.36 1.27 -3.18; Ta -0.82 2.41 2.40; Ta 0.90 -2.53 -2.34"}, "highest_top": {"distance_from_the_lowest_site_Å": 2.8, "film's_bonds_changed_since_then": {"broken": {"Ta–O": 1}, "made": {"Ta–O": 3}}, "neighbours_Å": "O 2.56, O 2.57, O 2.67, O 2.70, O 2.97, O 2.99, O 3.13, O 3.31", "guest's_Bader_charge_e": 0.85, "cell's_moment_μB": 0, "film's_strain_energy_eV": 2.12, "atoms_within_3.6_Å_of_the_guest_xyz": "O 1.72 1.77 -0.69; O -2.30 -0.63 0.95; O -1.00 -1.71 -1.79; O 2.13 -0.33 1.62; O 0.11 -2.21 1.98; O -0.92 0.25 2.84; O -2.64 0.49 -1.61; Ta -1.35 -0.17 -2.84; Ta 2.66 1.47 0.93; O 0.53 -0.10 -3.27; Ta -1.62 -1.71 2.33; O 1.33 2.05 2.56"}, "hops": [{"top_eV": 2.15, "neighbours_at_the_top_Å": "O 2.58, O 2.64, O 2.74, O 2.76, O 2.93, O 2.95, O 2.98, O 3.13, O 3.14, Ta 3.18, O 3.21, O 3.40, O 3.42", "next_site_eV": 1.04, "neighbours_there_Å": "O 2.68, O 2.76, O 2.78, O 2.95, O 2.98, O 3.01, O 3.01, O 3.08, O 3.13", "guest_moves_Å": 0.3, "film's_largest_move_Å": 1.3, "lesser_sites_passed": 2}, {"top_eV": 2.39, "neighbours_at_the_top_Å": "O 2.56, O 2.57, O 2.67, O 2.70, O 2.97, O 2.99, O 3.13, O 3.31", "next_site_eV": 0.74, "neighbours_there_Å": "O 2.63, O 2.69, O 2.76, O 2.79, O 2.81, O 2.81, O 2.87, O 2.89, O 2.89, O 2.94, Ta 3.14", "guest_moves_Å": 5.3, "film's_largest_move_Å": 1.2, "lesser_sites_passed": 2}, {"top_eV": 2.15, "neighbours_at_the_top_Å": "O 2.40, O 2.53, O 2.73, O 2.74, O 3.00, O 3.11, O 3.13, O 3.14", "next_site_eV": 0.79, "neighbours_there_Å": "O 2.54, O 2.67, O 2.67, O 2.71, O 2.77, O 2.79, O 2.88, O 3.10, O 3.28, O 3.42", "guest_moves_Å": 5.4, "film's_largest_move_Å": 0.3}, {"top_eV": 2.34, "neighbours_at_the_top_Å": "O 2.50, O 2.58, O 2.62, O 2.67, O 2.78, O 2.91, O 2.92, O 3.12", "next_site_eV": 1.04, "neighbours_there_Å": "O 2.62, O 2.73, O 2.73, O 2.81, O 2.84, O 2.94, O 2.94, O 2.94, O 2.98, O 3.06, O 3.17", "guest_moves_Å": 4.5, "film's_largest_move_Å": 1.9}], "film's_bonds_changed_at_the_end": {"broken": {"Ta–O": 4}, "made": {"Ta–O": 6}}, "lasting_change_in_the_film_eV": 0.0}}}, "doubts": ["Some of these results are doubtful; see the notes after them."], "notes_on_the_results": {"doubts": ["In cell 3 the guest leaves the film damaged, so a lower way probably exists, which may be a collective one."]}, "run_times": ["further relaxations at one charge, in r²SCAN at the searches' cutoff, in our DFT code, 3 runs (106 atoms): 54 to 65 s each on one H100.", "a stretch of the search for hops, in r²SCAN at the searches' cutoff, in our DFT code, 5 runs (106 atoms): 240 to 754 s each on one H100.", "searches for saddles and their ends with a learned potential, and not DFT, 4 runs (106 atoms): 712 to 842 s each on one shared H100.", "saddles from proposed paths, in r²SCAN at the searches' cutoff, in our DFT code, 2 runs (106 atoms): 56 to 101 s each on one H100.", "single points in r²SCAN, with the search for lower states, in our DFT code, 8 runs (105 to 106 atoms): 128 to 1,000 s each on 8 vCPUs (AMD EPYC 9755).", "single points in r²SCAN, then r²SCAN+rVV10, then PBEsol, with the search for lower states, in our DFT code, 8 runs (106 atoms): 209 to 286 s each on 8 vCPUs (AMD EPYC 9755).", "single points in HSE06, then DD-PBE0, with the search for lower states, in our DFT code, 8 runs (106 atoms): 17 to 25 s each on one H100.", "relaxations of the film with the guest taken out, in r²SCAN at the searches' cutoff, in our DFT code, 3 runs (105 atoms): 215 to 603 s each on 4 vCPUs (AMD EPYC 9755)."]}